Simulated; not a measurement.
{"material": "amorphous SrO on Ga₂AsSb", "family": "amorphous insulators on silicon, germanium and other cubic channels", "design": {"channel": "Ga2AsSb", "host": "Sr", "guest": null, "share": 0.4, "nitrogen": 0}, "what": "one periodic stack of amorphous SrO and Ga₂AsSb(001), with two interfaces", "formula": "Ga48Sr69As20O81Sb20", "method": "A stack is periodic, with two abrupt interfaces on Ga₂AsSb(001), and has no native oxide, interlayer, hydrogen or fixed charge. Both of the channel's faces end in Ga. The insulator has just enough extra anions to take the electrons of the faces' cut bonds. The channel is an unstrained, ordered cell of eight atoms, and not a random alloy. The insulator was melted and quenched between the faces by the learned potential PET-MAD, with every mass set to 25 u, under restraints that keep the channel whole, its back bonds free of anions, the anions apart and the film unpolarised. Then r²SCAN relaxed it for up to about eight steps at one k-point, with the channel's inner planes held, and lined up the two sides by the potentials at their atoms. The insulator's edges are medians over 6 cells of the glass alone, which PET-MAD quenched and r²SCAN relaxed. They are from PBE0 with 1/ε∞ of exact exchange, in one snapshot of PET-MAD's zero-point and 300 K vibrations. The channel's edges are HSE06's at r²SCAN's lattice, with the valence edge raised as spin–orbit coupling raises r²SCAN's. The code is our DFT code, but for the channel's lattice and spin–orbit shift and the glass's ε∞, which are VASP's.", "check_against_measurements": {"summary": "This method failed its check, against internal photoemission from one group on 12 channels and photoemission from seven groups on silicon. Between channels, a change in the insulator's conduction edge over the channel's valence edge was 0.68 eV off (root mean square), where 0.5 was allowed and predicting no change gives 0.70. A change of insulator was 0.69 eV off for electrons, against 0.64, and 0.87 for holes, against 0.92. Without silica, both were about twice as far off as predicting no change. Against internal photoemission, the conduction edges of insulators other than silica lay 0.5 eV too low on silicon, on average, and 0.5 eV too high on germanium. Barriers for holes were 0.7 eV too high on average, and Al₂O₃'s and HfO₂'s on silicon 0.9 to 2.3 eV too high. Nine of the alloy channels weren't compared, SiGe among them. The channel's gap, which the barrier for electrons subtracts, is unchecked, as are the density, the permittivity and the bonds.", "properties": {}}, "caveats": ["The potential feels no long-range field, and it sets where the ions near the interface end up, and so the interface's dipole. Melting eight pairs again in r²SCAN moved their mean barriers by up to 0.7 eV, and the standard errors leave that out.", "A stack has a gap if r²SCAN gives it over 0.3 eV at its one k-point. The others are averaged in, and the mean is unsound if they are the majority.", "By our own rule, a cell is partly crystallised if its cations' strongest Bragg peak is over half a perfect crystal's. Glassy ones have 0.15 to 0.4 of it, and some lie between.", "The hybrid's gaps of these glasses can miss those of real films by about 2 eV either way. Silica's is 9.9 eV against a measured 8.9 (Afanas'ev and Stesmans, 2000)."], "this_stack": {"electron_barrier_ev": 1.569, "hole_barrier_ev": 2.151, "r2scan_gap_at_one_k_point_ev": 1.316}, "mean_of_all_stacks": {"electron_barrier_ev": 1.545, "hole_barrier_ev": 2.175, "percent_with_a_gap": 100.0}, "partly_crystallised": false, "strongest_bragg_peak_of_the_cations": 0.345, "mean_atom_of_the_channel_faces": {"bonds_to_insulator_anions": 1.938, "bonds_to_insulator_cations": 0.0, "bonds_along_the_face": 0.0, "share_with_under_four_bonds": 0.062}, "largest_force_left_ev_angstrom": 0.122, "quench_ps": 13.8, "structure_from_learned_potential": {"lattice_angstrom": [[11.814, 0.0, 0.0], [0.0, 11.814, 0.0], [0.0, 0.0, 38.608]], "sites_fractional": [["Ga", 0.0218, 0.0249, 0.3857], ["Ga", 0.2151, 0.2461, 0.3862], ["Ga", 0.0265, 0.5199, 0.3851], ["Ga", 0.2357, 0.7429, 0.3852], ["Ga", 0.524, 0.0122, 0.3878], ["Ga", 0.7201, 0.2433, 0.3844], ["Ga", 0.5237, 0.5139, 0.379], ["Ga", 0.7292, 0.7396, 0.3778], ["As", 0.1222, 0.3794, 0.3451], ["Sb", 0.3705, 0.125, 0.3501], ["As", 0.1264, 0.8806, 0.348], ["Sb", 0.3722, 0.6279, 0.344], ["As", 0.6219, 0.3722, 0.3431], ["Sb", 0.871, 0.1288, 0.3465], ["As", 0.6217, 0.8807, 0.3441], ["Sb", 0.8801, 0.6237, 0.3443], ["Ga", 0.0061, 0.2509, 0.3069], ["Ga", 0.2429, 0.0015, 0.3078], ["Ga", 0.0123, 0.7537, 0.3069], ["Ga", 0.2401, 0.5004, 0.306], ["Ga", 0.5031, 0.245, 0.3069], ["Ga", 0.7424, 0.0033, 0.3062], ["Ga", 0.5084, 0.7512, 0.3058], ["Ga", 0.7414, 0.4996, 0.3059], ["As", 0.125, 0.125, 0.2677], ["Sb", 0.375, 0.375, 0.2677], ["As", 0.125, 0.625, 0.2677], ["Sb", 0.375, 0.875, 0.2677], ["As", 0.625, 0.125, 0.2677], ["Sb", 0.875, 0.375, 0.2677], ["As", 0.625, 0.625, 0.2677], ["Sb", 0.875, 0.875, 0.2677], ["Ga", 0.0087, 0.0, 0.2295], ["Ga", 0.2413, 0.25, 0.2295], ["Ga", 0.0087, 0.5, 0.2295], ["Ga", 0.2413, 0.75, 0.2295], ["Ga", 0.5087, 0.0, 0.2295], ["Ga", 0.7413, 0.25, 0.2295], ["Ga", 0.5087, 0.5, 0.2295], ["Ga", 0.7413, 0.75, 0.2295], ["As", 0.125, 0.375, 0.1912], ["Sb", 0.375, 0.125, 0.1912], ["As", 0.125, 0.875, 0.1912], ["Sb", 0.375, 0.625, 0.1912], ["As", 0.625, 0.375, 0.1912], ["Sb", 0.875, 0.125, 0.1912], ["As", 0.625, 0.875, 0.1912], ["Sb", 0.875, 0.625, 0.1912], ["Ga", 0.0087, 0.25, 0.153], ["Ga", 0.2413, 0.0, 0.153], ["Ga", 0.0087, 0.75, 0.153], ["Ga", 0.2413, 0.5, 0.153], ["Ga", 0.5087, 0.25, 0.153], ["Ga", 0.7413, 0.0, 0.153], ["Ga", 0.5087, 0.75, 0.153], ["Ga", 0.7413, 0.5, 0.153], ["As", 0.125, 0.125, 0.1147], ["Sb", 0.375, 0.375, 0.1147], ["As", 0.125, 0.625, 0.1147], ["Sb", 0.375, 0.875, 0.1147], ["As", 0.625, 0.125, 0.1147], ["Sb", 0.875, 0.375, 0.1147], ["As", 0.625, 0.625, 0.1147], ["Sb", 0.875, 0.875, 0.1147], ["Ga", 0.0163, 0.9933, 0.0765], ["Ga", 0.2444, 0.2483, 0.0751], ["Ga", 0.0055, 0.5056, 0.0762], ["Ga", 0.2473, 0.7426, 0.0757], ["Ga", 0.5074, 0.0033, 0.0782], ["Ga", 0.7449, 0.2497, 0.0742], ["Ga", 0.5108, 0.4967, 0.0733], ["Ga", 0.7462, 0.7429, 0.0759], ["As", 0.126, 0.3864, 0.0375], ["Sb", 0.3865, 0.1258, 0.0368], ["As", 0.1295, 0.865, 0.0386], ["Sb", 0.3852, 0.6316, 0.0339], ["As", 0.6314, 0.3711, 0.0337], ["Sb", 0.9035, 0.1326, 0.0367], ["As", 0.6223, 0.8738, 0.0399], ["Sb", 0.8799, 0.6265, 0.0336], ["Ga", 0.0027, 0.2971, 0.9938], ["Ga", 0.2691, 0.9694, 0.0035], ["Ga", 0.0313, 0.7382, 0.9939], ["Ga", 0.2221, 0.5248, 0.9975], ["Ga", 0.547, 0.2214, 0.9937], ["Ga", 0.7274, 0.0283, 0.0158], ["Ga", 0.4902, 0.7992, 0.9947], ["Ga", 0.7716, 0.4748, 0.9947], ["O", 0.8754, 0.1087, 0.9146], ["Sr", 0.4093, 0.383, 0.767], ["O", 0.7283, 0.0553, 0.75], ["Sr", 0.6958, 0.4962, 0.5489], ["O", 0.863, 0.3541, 0.9839], ["Sr", 0.9638, 0.2753, 0.4322], ["O", 0.7867, 0.5659, 0.4955], ["O", 0.7461, 0.7822, 0.7886], ["Sr", 0.179, 0.0071, 0.5592], ["O", 0.1253, 0.6354, 0.3987], ["O", 0.7532, 0.5314, 0.9514], ["Sr", 0.9591, 0.0945, 0.776], ["O", 0.318, 0.0492, 0.7115], ["Sr", 0.3521, 0.5938, 0.5403], ["O", 0.2183, 0.003, 0.4955], ["Sr", 0.7989, 0.3135, 0.6171], ["O", 0.7608, 0.7729, 0.4234], ["Sr", 0.6504, 0.0194, 0.6421], ["O", 0.3216, 0.7885, 0.895], ["Sr", 0.3423, 0.9809, 0.6545], ["O", 0.7577, 0.3146, 0.4244], ["Sr", 0.2757, 0.5255, 0.4346], ["Sr", 0.0204, 0.1417, 0.6464], ["Sr", 0.7198, 0.7142, 0.6083], ["Sr", 0.9799, 0.5498, 0.5921], ["O", 0.7283, 0.8374, 0.8943], ["O", 0.7988, 0.491, 0.8336], ["Sr", 0.5095, 0.7398, 0.4273], ["Sr", 0.9689, 0.7662, 0.4248], ["Sr", 0.7576, 0.6903, 0.8483], ["Sr", 0.9585, 0.7745, 0.7912], ["O", 0.0945, 0.8335, 0.7491], ["O", 0.9722, 0.031, 0.556], ["O", 0.1023, 0.1493, 0.4004], ["O", 0.5412, 0.659, 0.8443], ["O", 0.9703, 0.4862, 0.4285], ["Sr", 0.1813, 0.3655, 0.5856], ["Sr", 0.8338, 0.3579, 0.9214], ["O", 0.8157, 0.14, 0.6498], ["Sr", 0.188, 0.1883, 0.7333], ["O", 0.9606, 0.8072, 0.9573], ["Sr", 0.9637, 0.2526, 0.5444], ["Sr", 0.751, 0.8475, 0.7161], ["O", 0.1932, 0.0952, 0.7891], ["O", 0.4821, 0.4895, 0.4245], ["O", 0.5449, 0.7506, 0.953], ["Sr", 0.6091, 0.4641, 0.7107], ["O", 0.4243, 0.8141, 0.6278], ["O", 0.804, 0.415, 0.706], ["O", 0.2346, 0.5808, 0.4909], ["Sr", 0.9004, 0.938, 0.8767], ["O", 0.0118, 0.1283, 0.7099], ["O", 0.9613, 0.7382, 0.854], ["O", 0.678, 0.2834, 0.8826], ["Sr", 0.8376, 0.474, 0.7691], ["O", 0.538, 0.2655, 0.7288], ["O", 0.2617, 0.3184, 0.4253], ["O", 0.3076, 0.7525, 0.4273], ["Sr", 0.4698, 0.28, 0.4248], ["O", 0.144, 0.6457, 0.9751], ["Sr", 0.0711, 0.1684, 0.8925], ["Sr", 0.2258, 0.2139, 0.4897], ["O", 0.9514, 0.97, 0.4241], ["O", 0.5802, 0.9069, 0.6905], ["O", 0.257, 0.5609, 0.5965], ["Sr", 0.6467, 0.2404, 0.7791], ["Sr", 0.5008, 0.8534, 0.5716], ["O", 0.8509, 0.273, 0.7798], ["Sr", 0.5576, 0.6829, 0.7791], ["O", 0.9913, 0.3536, 0.8771], ["O", 0.858, 0.05, 0.8275], ["Sr", 0.1005, 0.7542, 0.9011], ["Sr", 0.7567, 0.5184, 0.4371], ["Sr", 0.4686, 0.2486, 0.8895], ["O", 0.3358, 0.3413, 0.6264], ["Sr", 0.8241, 0.2097, 0.7104], ["O", 0.0022, 0.3172, 0.614], ["O", 0.8863, 0.7941, 0.6665], ["O", 0.3441, 0.6972, 0.7774], ["O", 0.5938, 0.4774, 0.7752], ["Sr", 0.8426, 0.261, 0.8437], ["Sr", 0.2406, 0.753, 0.6127], ["O", 0.0308, 0.4464, 0.5447], ["O", 0.4746, 0.1175, 0.6374], ["O", 0.5711, 0.6524, 0.5691], ["O", 0.2668, 0.2256, 0.9005], ["Sr", 0.5277, 0.8343, 0.8894], ["O", 0.4877, 0.2384, 0.9516], ["Sr", 0.2796, 0.2466, 0.9642], ["Sr", 0.071, 0.8575, 0.6872], ["O", 0.2755, 0.3705, 0.7188], ["O", 0.6194, 0.1323, 0.4004], ["Sr", 0.6736, 0.0992, 0.9175], ["Sr", 0.2626, 0.4953, 0.6677], ["O", 0.3622, 0.8726, 0.9781], ["O", 0.477, 0.9875, 0.7872], ["Sr", 0.9257, 0.8963, 0.6034], ["Sr", 0.3298, 0.6727, 0.8419], ["Sr", 0.8379, 0.5876, 0.6766], ["Sr", 0.9964, 0.0057, 0.4887], ["O", 0.6699, 0.6617, 0.707], ["O", 0.8944, 0.7216, 0.5736], ["O", 0.1847, 0.5767, 0.8738], ["Sr", 0.5826, 0.2548, 0.518], ["O", 0.7864, 0.9561, 0.4944], ["O", 0.4633, 0.5217, 0.6704], ["O", 0.3094, 0.8006, 0.5482], ["O", 0.5233, 0.9401, 0.4302], ["O", 0.017, 0.212, 0.4854], ["O", 0.7878, 0.5204, 0.6165], ["O", 0.2031, 0.0515, 0.9694], ["O", 0.1353, 0.9484, 0.6283], ["O", 0.4849, 0.0405, 0.8837], ["Sr", 0.8313, 0.7614, 0.5143], ["Sr", 0.7405, 0.9765, 0.4368], ["Sr", 0.2759, 0.9227, 0.7631], ["Sr", 0.0099, 0.5303, 0.8406], ["O", 0.7585, 0.2684, 0.5548], ["Sr", 0.4297, 0.0124, 0.4889], ["Sr", 0.3474, 0.6654, 0.943], ["O", 0.0965, 0.9635, 0.9014], ["Sr", 0.3709, 0.1059, 0.8249], ["O", 0.5058, 0.3906, 0.5562], ["Sr", 0.2144, 0.7916, 0.4885], ["Sr", 0.0052, 0.0145, 0.9573], ["O", 0.0102, 0.5855, 0.7788], ["O", 0.2048, 0.6948, 0.6802], ["Sr", 0.484, 0.7271, 0.6812], ["Sr", 0.4211, 0.2082, 0.5834], ["Sr", 0.1778, 0.6432, 0.7447], ["Sr", 0.7446, 0.0479, 0.5481], ["Sr", 0.1647, 0.4152, 0.9083], ["O", 0.2828, 0.4622, 0.9585], ["Sr", 0.6031, 0.4512, 0.8403], ["Sr", 0.4127, 0.2645, 0.6774], ["O", 0.7099, 0.9109, 0.5929], ["O", 0.5307, 0.0662, 0.5416], ["O", 0.0681, 0.2648, 0.953], ["Sr", 0.0237, 0.5462, 0.4932], ["O", 0.4725, 0.2848, 0.8201], ["O", 0.6306, 0.623, 0.39], ["O", 0.6514, 0.105, 0.983], ["Sr", 0.7545, 0.7335, 0.9485], ["Sr", 0.2994, 0.986, 0.9167], ["O", 0.4374, 0.2033, 0.4775], ["Sr", 0.5214, 0.0503, 0.7295], ["O", 0.2345, 0.1984, 0.5546], ["Sr", 0.6829, 0.9656, 0.8044], ["Sr", 0.4628, 0.5016, 0.6086], ["O", 0.0121, 0.7642, 0.4837]]}, "structure_after_r2scan": {"lattice_angstrom": [[11.814, 0.0, 0.0], [0.0, 11.814, 0.0], [0.0, 0.0, 38.608]], "sites_fractional": [["Ga", 0.0172, 0.0211, 0.3854], ["Ga", 0.2116, 0.2424, 0.3861], ["Ga", 0.0224, 0.5171, 0.3847], ["Ga", 0.2325, 0.7398, 0.3852], ["Ga", 0.5217, 0.0095, 0.3872], ["Ga", 0.7169, 0.2406, 0.3842], ["Ga", 0.52, 0.5113, 0.3789], ["Ga", 0.7263, 0.7353, 0.378], ["As", 0.1204, 0.3774, 0.3449], ["Sb", 0.3681, 0.1226, 0.35], ["As", 0.1245, 0.8788, 0.348], ["Sb", 0.3705, 0.6274, 0.3434], ["As", 0.6191, 0.3702, 0.3429], ["Sb", 0.8686, 0.1276, 0.3462], ["As", 0.621, 0.8787, 0.3439], ["Sb", 0.8775, 0.6222, 0.3435], ["Ga", 0.0049, 0.2495, 0.3069], ["Ga", 0.2409, 0.9997, 0.3077], ["Ga", 0.0119, 0.7528, 0.307], ["Ga", 0.238, 0.4985, 0.306], ["Ga", 0.501, 0.2427, 0.3069], ["Ga", 0.7412, 0.0017, 0.3062], ["Ga", 0.5081, 0.7504, 0.3057], ["Ga", 0.7389, 0.4973, 0.306], ["As", 0.125, 0.125, 0.2677], ["Sb", 0.375, 0.375, 0.2677], ["As", 0.125, 0.625, 0.2677], ["Sb", 0.375, 0.875, 0.2677], ["As", 0.625, 0.125, 0.2677], ["Sb", 0.875, 0.375, 0.2677], ["As", 0.625, 0.625, 0.2677], ["Sb", 0.875, 0.875, 0.2677], ["Ga", 0.0087, 0.0, 0.2295], ["Ga", 0.2413, 0.25, 0.2295], ["Ga", 0.0087, 0.5, 0.2295], ["Ga", 0.2413, 0.75, 0.2295], ["Ga", 0.5087, 0.0, 0.2295], ["Ga", 0.7413, 0.25, 0.2295], ["Ga", 0.5087, 0.5, 0.2295], ["Ga", 0.7413, 0.75, 0.2295], ["As", 0.125, 0.375, 0.1912], ["Sb", 0.375, 0.125, 0.1912], ["As", 0.125, 0.875, 0.1912], ["Sb", 0.375, 0.625, 0.1912], ["As", 0.625, 0.375, 0.1912], ["Sb", 0.875, 0.125, 0.1912], ["As", 0.625, 0.875, 0.1912], ["Sb", 0.875, 0.625, 0.1912], ["Ga", 0.0087, 0.25, 0.153], ["Ga", 0.2413, 0.0, 0.153], ["Ga", 0.0087, 0.75, 0.153], ["Ga", 0.2413, 0.5, 0.153], ["Ga", 0.5087, 0.25, 0.153], ["Ga", 0.7413, 0.0, 0.153], ["Ga", 0.5087, 0.75, 0.153], ["Ga", 0.7413, 0.5, 0.153], ["As", 0.125, 0.125, 0.1147], ["Sb", 0.375, 0.375, 0.1147], ["As", 0.125, 0.625, 0.1147], ["Sb", 0.375, 0.875, 0.1147], ["As", 0.625, 0.125, 0.1147], ["Sb", 0.875, 0.375, 0.1147], ["As", 0.625, 0.625, 0.1147], ["Sb", 0.875, 0.875, 0.1147], ["Ga", 0.0157, 0.9941, 0.0766], ["Ga", 0.244, 0.2485, 0.0754], ["Ga", 0.0056, 0.505, 0.0763], ["Ga", 0.2469, 0.7423, 0.0759], ["Ga", 0.5078, 0.0031, 0.0783], ["Ga", 0.7425, 0.2515, 0.0745], ["Ga", 0.5111, 0.4965, 0.0735], ["Ga", 0.7455, 0.7436, 0.0761], ["As", 0.1243, 0.3831, 0.0381], ["Sb", 0.384, 0.1239, 0.0374], ["As", 0.1269, 0.8644, 0.0393], ["Sb", 0.3837, 0.6294, 0.0344], ["As", 0.6286, 0.3703, 0.0338], ["Sb", 0.9001, 0.1327, 0.0372], ["As", 0.6207, 0.8727, 0.0399], ["Sb", 0.8777, 0.6261, 0.0343], ["Ga", 0.9963, 0.2935, 0.9948], ["Ga", 0.2653, 0.9685, 0.0039], ["Ga", 0.0283, 0.7379, 0.9947], ["Ga", 0.2192, 0.5217, 0.9986], ["Ga", 0.5411, 0.2202, 0.9943], ["Ga", 0.7242, 0.0288, 0.0156], ["Ga", 0.4853, 0.7973, 0.9955], ["Ga", 0.7688, 0.4757, 0.9954], ["O", 0.8689, 0.1108, 0.9148], ["Sr", 0.3753, 0.4173, 0.777], ["O", 0.7173, 0.041, 0.7509], ["Sr", 0.6829, 0.4883, 0.5467], ["O", 0.8607, 0.355, 0.985], ["Sr", 0.9617, 0.2703, 0.4321], ["O", 0.7857, 0.5598, 0.4955], ["O", 0.737, 0.7804, 0.7902], ["Sr", 0.1674, 0.9998, 0.5599], ["O", 0.1222, 0.6322, 0.3978], ["O", 0.7493, 0.5308, 0.9519], ["Sr", 0.9147, 0.0973, 0.7733], ["O", 0.3004, 0.0772, 0.7106], ["Sr", 0.3509, 0.589, 0.5405], ["O", 0.2095, 0.998, 0.4966], ["Sr", 0.7784, 0.3021, 0.6152], ["O", 0.7604, 0.769, 0.4232], ["Sr", 0.6306, 0.0082, 0.6424], ["O", 0.3129, 0.7893, 0.8965], ["Sr", 0.3244, 0.9762, 0.6561], ["O", 0.757, 0.3107, 0.424], ["Sr", 0.2685, 0.5205, 0.4347], ["Sr", 0.9978, 0.1418, 0.6506], ["Sr", 0.6988, 0.7072, 0.6039], ["Sr", 0.9547, 0.5356, 0.5935], ["O", 0.7224, 0.8413, 0.8963], ["O", 0.7899, 0.4961, 0.8348], ["Sr", 0.5025, 0.7359, 0.4265], ["Sr", 0.9675, 0.7616, 0.4249], ["Sr", 0.7499, 0.694, 0.8496], ["Sr", 0.9516, 0.7692, 0.7903], ["O", 0.0958, 0.8243, 0.749], ["O", 0.961, 0.0203, 0.5557], ["O", 0.099, 0.1451, 0.3996], ["O", 0.5354, 0.6588, 0.8479], ["O", 0.9694, 0.4817, 0.4282], ["Sr", 0.1711, 0.3628, 0.5876], ["Sr", 0.8274, 0.3523, 0.9228], ["O", 0.7938, 0.1348, 0.6505], ["Sr", 0.1614, 0.2158, 0.7359], ["O", 0.9585, 0.8059, 0.9579], ["Sr", 0.9582, 0.245, 0.5451], ["Sr", 0.7316, 0.8429, 0.7189], ["O", 0.1803, 0.1125, 0.7895], ["O", 0.4752, 0.4846, 0.4238], ["O", 0.5401, 0.7488, 0.954], ["Sr", 0.582, 0.4565, 0.7137], ["O", 0.4173, 0.8184, 0.6269], ["O", 0.7802, 0.4193, 0.7076], ["O", 0.2286, 0.5755, 0.4911], ["Sr", 0.8911, 0.9404, 0.876], ["O", 0.9858, 0.1502, 0.7128], ["O", 0.9546, 0.7408, 0.8534], ["O", 0.668, 0.2846, 0.884], ["Sr", 0.8213, 0.4719, 0.7696], ["O", 0.5501, 0.2523, 0.7235], ["O", 0.2564, 0.3137, 0.4254], ["O", 0.3006, 0.7502, 0.4278], ["Sr", 0.464, 0.2757, 0.4249], ["O", 0.1411, 0.6439, 0.9774], ["Sr", 0.0616, 0.1693, 0.8917], ["Sr", 0.2191, 0.2088, 0.491], ["O", 0.9489, 0.9654, 0.424], ["O", 0.5597, 0.9021, 0.6921], ["O", 0.2608, 0.5542, 0.5971], ["Sr", 0.6126, 0.2498, 0.7814], ["Sr", 0.4882, 0.8551, 0.5701], ["O", 0.8168, 0.2732, 0.7811], ["Sr", 0.5566, 0.6674, 0.7787], ["O", 0.9814, 0.3545, 0.8778], ["O", 0.8327, 0.0535, 0.8288], ["Sr", 0.093, 0.7562, 0.9011], ["Sr", 0.7555, 0.5135, 0.4369], ["Sr", 0.4602, 0.2472, 0.8908], ["O", 0.3266, 0.3342, 0.6282], ["Sr", 0.783, 0.2147, 0.7101], ["O", 0.9838, 0.3137, 0.6147], ["O", 0.8694, 0.7781, 0.6689], ["O", 0.3442, 0.6214, 0.7817], ["O", 0.583, 0.4626, 0.7784], ["Sr", 0.8278, 0.2613, 0.8443], ["Sr", 0.2369, 0.7468, 0.6113], ["O", 0.0225, 0.4407, 0.5463], ["O", 0.4571, 0.1095, 0.6378], ["O", 0.555, 0.6487, 0.5635], ["O", 0.2575, 0.2218, 0.9009], ["Sr", 0.5205, 0.8317, 0.8919], ["O", 0.479, 0.2382, 0.9526], ["Sr", 0.2722, 0.2451, 0.9649], ["Sr", 0.0611, 0.8317, 0.6865], ["O", 0.267, 0.3912, 0.7232], ["O", 0.6163, 0.1296, 0.4], ["Sr", 0.6666, 0.096, 0.9173], ["Sr", 0.2614, 0.4944, 0.6674], ["O", 0.3577, 0.8703, 0.979], ["O", 0.4533, 0.9963, 0.7877], ["Sr", 0.9137, 0.8874, 0.6041], ["Sr", 0.3245, 0.6676, 0.8439], ["Sr", 0.793, 0.5843, 0.6759], ["Sr", 0.9896, 0.9997, 0.4887], ["O", 0.6403, 0.6588, 0.7155], ["O", 0.8791, 0.7121, 0.5742], ["O", 0.1751, 0.5773, 0.8756], ["Sr", 0.5736, 0.242, 0.5181], ["O", 0.7799, 0.9489, 0.4939], ["O", 0.4601, 0.5245, 0.6686], ["O", 0.2988, 0.7963, 0.5487], ["O", 0.5184, 0.9363, 0.4293], ["O", 0.0123, 0.2061, 0.4859], ["O", 0.7553, 0.5097, 0.6134], ["O", 0.1972, 0.0494, 0.9699], ["O", 0.1194, 0.9345, 0.63], ["O", 0.4773, 0.0391, 0.8846], ["Sr", 0.8267, 0.7553, 0.5141], ["Sr", 0.7368, 0.9712, 0.4361], ["Sr", 0.2511, 0.9542, 0.7604], ["Sr", 0.9993, 0.5302, 0.8415], ["O", 0.7508, 0.2573, 0.5535], ["Sr", 0.4196, 0.0051, 0.4874], ["Sr", 0.3388, 0.6655, 0.9442], ["O", 0.0882, 0.965, 0.9009], ["Sr", 0.3502, 0.114, 0.827], ["O", 0.4976, 0.3791, 0.5557], ["Sr", 0.2073, 0.7852, 0.4893], ["Sr", 0.0002, 0.014, 0.957], ["O", 0.003, 0.5789, 0.7794], ["O", 0.217, 0.6952, 0.6807], ["Sr", 0.4606, 0.7245, 0.6818], ["Sr", 0.4074, 0.2012, 0.5843], ["Sr", 0.1744, 0.6268, 0.7459], ["Sr", 0.7387, 0.0392, 0.5478], ["Sr", 0.1549, 0.4147, 0.9097], ["O", 0.2761, 0.4606, 0.959], ["Sr", 0.5963, 0.4527, 0.8441], ["Sr", 0.3961, 0.2505, 0.6803], ["O", 0.6998, 0.9049, 0.5928], ["O", 0.5188, 0.056, 0.5414], ["O", 0.0618, 0.2641, 0.9535], ["Sr", 0.0174, 0.5393, 0.4944], ["O", 0.4519, 0.2928, 0.8242], ["O", 0.628, 0.6188, 0.3905], ["O", 0.6477, 0.1064, 0.9834], ["Sr", 0.7502, 0.7327, 0.9498], ["Sr", 0.2914, 0.9876, 0.9164], ["O", 0.4287, 0.1958, 0.4772], ["Sr", 0.5114, 0.0486, 0.7302], ["O", 0.2192, 0.1938, 0.5561], ["Sr", 0.6625, 0.9632, 0.8058], ["Sr", 0.4608, 0.4881, 0.6086], ["O", 0.0065, 0.7591, 0.4841]]}, "definitions": "The barrier for holes is the channel's valence edge less the insulator's, and that for electrons is the insulator's conduction edge less the channel's. By our own rule, the glass's valence edge passes over one filled level for every 20 anions, which in oxides usually puts it 0.2 to 0.7 eV under the highest, and with nitrogen can put it further. Its conduction edge passes over up to as many empty levels that are spread over fewer than ten atoms.", "run_times": ["r²SCAN and HSE06 on the channel's crystal in our DFT code (8 atoms): 91 s on 16 vCPUs (AMD EPYC).", "melt, quench and vibrations of the glass with PET-MAD, 6 runs (100 atoms): 852 to 1,405 s each on 4 vCPUs (AMD EPYC, Intel Xeon).", "r²SCAN relaxation of the glass in our DFT code, 6 runs (100 atoms): 129 to 1,080 s each on 16 vCPUs (AMD EPYC, Intel Xeon).", "levels of the glass in our DFT code, once with HSE06 and twice with dielectric-dependent PBE0, 6 runs (100 atoms): 289 to 394 s each on 16 vCPUs (AMD EPYC, Intel Xeon).", "melt and quench of the insulator on the channel with PET-MAD, 10 runs (238 atoms): 481 to 1,555 s each on 16 vCPUs (AMD EPYC, Intel Xeon).", "r²SCAN relaxation of the stack in our DFT code, 10 runs (238 atoms): 378 to 1,192 s each on 16 vCPUs (AMD EPYC, Intel Xeon)."]}